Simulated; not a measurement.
{"series": "Wet etching by H₂O₂, as an oxidant, with 3 further water molecules: Si–H, with OH or SiH₃ on the centre", "what_changes": "the number of SiH₃ groups on the centre", "about": "These values are gathered from the members' own records, and the series may have further members that aren't given here. A pair of members is compared in the methods that have both. The methods disagree on it if two put it in opposite orders, each by more than any stated margin, and it's otherwise too close to tell if one is within that margin. Signs are counted likewise. A percentage is null where the mean size is within the margin. Agreement between methods doesn't show that they're right.", "quantities": [{"quantity": "the free-energy barrier at 25 °C, in kJ/mol, as the largest rise from the separate reactants, their complex or an intermediate", "methods_and_checks": ["Each cluster is a free molecule, whose name gives the bond that breaks after a dash, or as atoms 1 and 2 of its SMILES, and one step's rate isn't a film's etch rate. The functionals' values are def2-TZVPD single points by PySCF 2.15.1, in SMD water unless another continuum is named, on B3LYP-D4's structures, which a learned potential proposed, and with B3LYP-D4's vibrations. Any CCSD(T) is Psi4 1.11's DLPNO, with MP2's correction to the basis limit and ωB97M-V's solvation. The separate reactants are the cluster alone, and the etchant with its waters, each at 1 mol/L but for water, which is pure. Every method's barrier is along the path whose top is the lowest found by ωB97M-V, though it may start from a minimum beside that path, and every method's highest free energy is on that same path, which needn't be the lowest by the other methods. These calculations missed their check against measurements. ωB97M-V's barriers are 13 kJ/mol (17%) off on average for molecules in water, and order 49 of 53 clearly different pairs rightly, but its differences are about as far off as the measured ones are large. Against films' etch rates it's 27 kJ/mol (30%) off for Si, Ge and their compounds, and 44 (54%) too low for metals' oxides. It orders only 24 of 35 clear pairs of films rightly, and wrongly makes nitride faster than silica in dilute HF, and Ge slower than Si in H₂O₂.", "In our oxidations by peroxides, ωB97M-V is on average 14 kJ/mol (about 12% of the barrier) above CCSD(T) at 100 highest saddles whose O–O is over 1.7 Å, by up to 49, but on average level with it at 292 shorter ones. So a barrier with a long O–O is probably too high, and its choice between two mechanisms with unlike O–O lengths is unreliable.", "The products' complex is the lowest oxidised form that was found, which may lie further steps beyond the last saddle."], "members": [{"member": "Si(OH)₃–H", "note": "Oxidation in several steps.", "ωB97M-V": 128.3, "PBE0-D3(BJ)": 104.2, "r²SCAN-D4": 65.4, "LC-ωPBE-D3(BJ)": 145.6, "CCSD(T)": 126.2, "ωB97M-V in C-PCM": 129.9}, {"member": "Si(SiH₃)(OH)₂–H", "note": "Oxidation in several steps.", "ωB97M-V": 122.9, "PBE0-D3(BJ)": 99.7, "r²SCAN-D4": 61.2, "LC-ωPBE-D3(BJ)": 140.8, "CCSD(T)": 121.4, "ωB97M-V in C-PCM": 124.3}, {"member": "Si(SiH₃)₂(OH)–H", "note": "Oxidation in several steps.", "ωB97M-V": 126.8, "PBE0-D3(BJ)": 107.7, "r²SCAN-D4": 71.3, "LC-ωPBE-D3(BJ)": 145.8, "CCSD(T)": 124.8, "ωB97M-V in C-PCM": 129.5}, {"member": "Si(SiH₃)₃–H", "note": "Oxidation in one step. Its record lists a doubt.", "ωB97M-V": 147.4, "PBE0-D3(BJ)": 134.0, "r²SCAN-D4": 105.0, "LC-ωPBE-D3(BJ)": 167.4, "CCSD(T)": 151.6, "ωB97M-V in C-PCM": 151.1}], "agreement": {"margin": 4.0, "all methods": {"on_each_member's_sign": {"agree": 4, "disagree": 0}, "on_each_pair's_order": {"agree": 4, "disagree": 0, "too_close_to_tell": 2}}, "PBE0-D3(BJ) against ωB97M-V": {"on_each_member's_sign": {"agree": 4, "disagree": 0}, "on_each_pair's_order": {"agree": 4, "disagree": 0, "too_close_to_tell": 2}, "mean_difference": -20.0, "mean_absolute_difference_as_percent_of_the_mean_size": 15.2, "mean_absolute_difference_in_changes_between_members_as_percent_of_their_mean_size": 48.3}, "r²SCAN-D4 against ωB97M-V": {"on_each_member's_sign": {"agree": 4, "disagree": 0}, "on_each_pair's_order": {"agree": 4, "disagree": 0, "too_close_to_tell": 2}, "mean_difference": -55.6, "mean_absolute_difference_as_percent_of_the_mean_size": 42.3, "mean_absolute_difference_in_changes_between_members_as_percent_of_their_mean_size": 90.3}, "LC-ωPBE-D3(BJ) against ωB97M-V": {"on_each_member's_sign": {"agree": 4, "disagree": 0}, "on_each_pair's_order": {"agree": 4, "disagree": 0, "too_close_to_tell": 2}, "mean_difference": 18.6, "mean_absolute_difference_as_percent_of_the_mean_size": 14.1, "mean_absolute_difference_in_changes_between_members_as_percent_of_their_mean_size": 12.3}, "CCSD(T) against ωB97M-V": {"on_each_member's_sign": {"agree": 4, "disagree": 0}, "on_each_pair's_order": {"agree": 4, "disagree": 0, "too_close_to_tell": 2}, "mean_difference": -0.35, "mean_absolute_difference_as_percent_of_the_mean_size": 1.9, "mean_absolute_difference_in_changes_between_members_as_percent_of_their_mean_size": 25.9}, "ωB97M-V in C-PCM against ωB97M-V": {"on_each_member's_sign": {"agree": 4, "disagree": 0}, "on_each_pair's_order": {"agree": 4, "disagree": 0, "too_close_to_tell": 2}, "mean_difference": 2.35, "mean_absolute_difference_as_percent_of_the_mean_size": 1.8, "mean_absolute_difference_in_changes_between_members_as_percent_of_their_mean_size": 10.7}}}, {"quantity": "the path's highest free energy above the separate reactants at 25 °C, in kJ/mol", "methods_and_checks": ["Each cluster is a free molecule, whose name gives the bond that breaks after a dash, or as atoms 1 and 2 of its SMILES, and one step's rate isn't a film's etch rate. The functionals' values are def2-TZVPD single points by PySCF 2.15.1, in SMD water unless another continuum is named, on B3LYP-D4's structures, which a learned potential proposed, and with B3LYP-D4's vibrations. Any CCSD(T) is Psi4 1.11's DLPNO, with MP2's correction to the basis limit and ωB97M-V's solvation. The separate reactants are the cluster alone, and the etchant with its waters, each at 1 mol/L but for water, which is pure. Every method's barrier is along the path whose top is the lowest found by ωB97M-V, though it may start from a minimum beside that path, and every method's highest free energy is on that same path, which needn't be the lowest by the other methods. These calculations missed their check against measurements. ωB97M-V's barriers are 13 kJ/mol (17%) off on average for molecules in water, and order 49 of 53 clearly different pairs rightly, but its differences are about as far off as the measured ones are large. Against films' etch rates it's 27 kJ/mol (30%) off for Si, Ge and their compounds, and 44 (54%) too low for metals' oxides. It orders only 24 of 35 clear pairs of films rightly, and wrongly makes nitride faster than silica in dilute HF, and Ge slower than Si in H₂O₂.", "In our oxidations by peroxides, ωB97M-V is on average 14 kJ/mol (about 12% of the barrier) above CCSD(T) at 100 highest saddles whose O–O is over 1.7 Å, by up to 49, but on average level with it at 292 shorter ones. So a barrier with a long O–O is probably too high, and its choice between two mechanisms with unlike O–O lengths is unreliable.", "The products' complex is the lowest oxidised form that was found, which may lie further steps beyond the last saddle."], "members": [{"member": "Si(OH)₃–H", "ωB97M-V": 128.3, "PBE0-D3(BJ)": 104.2, "r²SCAN-D4": 65.4, "LC-ωPBE-D3(BJ)": 145.6, "CCSD(T)": 126.2, "ωB97M-V in C-PCM": 129.9}, {"member": "Si(SiH₃)(OH)₂–H", "ωB97M-V": 122.9, "PBE0-D3(BJ)": 99.7, "r²SCAN-D4": 61.2, "LC-ωPBE-D3(BJ)": 140.8, "CCSD(T)": 121.4, "ωB97M-V in C-PCM": 124.3}, {"member": "Si(SiH₃)₂(OH)–H", "ωB97M-V": 126.8, "PBE0-D3(BJ)": 107.7, "r²SCAN-D4": 71.3, "LC-ωPBE-D3(BJ)": 145.8, "CCSD(T)": 124.8, "ωB97M-V in C-PCM": 129.5}, {"member": "Si(SiH₃)₃–H", "ωB97M-V": 147.4, "PBE0-D3(BJ)": 134.0, "r²SCAN-D4": 105.0, "LC-ωPBE-D3(BJ)": 167.4, "CCSD(T)": 151.6, "ωB97M-V in C-PCM": 151.1}], "agreement": {"margin": 4.0, "all methods": {"on_each_member's_sign": {"agree": 4, "disagree": 0}, "on_each_pair's_order": {"agree": 4, "disagree": 0, "too_close_to_tell": 2}}, "PBE0-D3(BJ) against ωB97M-V": {"on_each_member's_sign": {"agree": 4, "disagree": 0}, "on_each_pair's_order": {"agree": 4, "disagree": 0, "too_close_to_tell": 2}, "mean_difference": -20.0, "mean_absolute_difference_as_percent_of_the_mean_size": 15.2, "mean_absolute_difference_in_changes_between_members_as_percent_of_their_mean_size": 48.3}, "r²SCAN-D4 against ωB97M-V": {"on_each_member's_sign": {"agree": 4, "disagree": 0}, "on_each_pair's_order": {"agree": 4, "disagree": 0, "too_close_to_tell": 2}, "mean_difference": -55.6, "mean_absolute_difference_as_percent_of_the_mean_size": 42.3, "mean_absolute_difference_in_changes_between_members_as_percent_of_their_mean_size": 90.3}, "LC-ωPBE-D3(BJ) against ωB97M-V": {"on_each_member's_sign": {"agree": 4, "disagree": 0}, "on_each_pair's_order": {"agree": 4, "disagree": 0, "too_close_to_tell": 2}, "mean_difference": 18.6, "mean_absolute_difference_as_percent_of_the_mean_size": 14.1, "mean_absolute_difference_in_changes_between_members_as_percent_of_their_mean_size": 12.3}, "CCSD(T) against ωB97M-V": {"on_each_member's_sign": {"agree": 4, "disagree": 0}, "on_each_pair's_order": {"agree": 4, "disagree": 0, "too_close_to_tell": 2}, "mean_difference": -0.35, "mean_absolute_difference_as_percent_of_the_mean_size": 1.9, "mean_absolute_difference_in_changes_between_members_as_percent_of_their_mean_size": 25.9}, "ωB97M-V in C-PCM against ωB97M-V": {"on_each_member's_sign": {"agree": 4, "disagree": 0}, "on_each_pair's_order": {"agree": 4, "disagree": 0, "too_close_to_tell": 2}, "mean_difference": 2.35, "mean_absolute_difference_as_percent_of_the_mean_size": 1.8, "mean_absolute_difference_in_changes_between_members_as_percent_of_their_mean_size": 10.7}}}, {"quantity": "the free energy of the whole reaction with the neutral reagent, between separate molecules with no explicit water at 25 °C, in kJ/mol", "methods_and_checks": ["Each cluster is a free molecule, whose name gives the bond that breaks after a dash, or as atoms 1 and 2 of its SMILES, and one step's rate isn't a film's etch rate. The functionals' values are def2-TZVPD single points by PySCF 2.15.1, in SMD water unless another continuum is named, on B3LYP-D4's structures, which a learned potential proposed, and with B3LYP-D4's vibrations. Any CCSD(T) is Psi4 1.11's DLPNO, with MP2's correction to the basis limit and ωB97M-V's solvation. The separate reactants are the cluster alone, and the etchant with its waters, each at 1 mol/L but for water, which is pure.", "Against eight measured equilibria, ωB97M-V's net reactions are 28 kJ/mol (109%) too favourable for the four in which HF replaces a borate's OH, and 6 (47%) off on average for the rest."], "members": [{"member": "Si(OH)₃–H", "ωB97M-V": -445.9, "PBE0-D3(BJ)": -440.1, "r²SCAN-D4": -444.7, "LC-ωPBE-D3(BJ)": -446.7, "CCSD(T)": -458.0, "ωB97M-V in C-PCM": -443.3}, {"member": "Si(SiH₃)(OH)₂–H", "ωB97M-V": -448.6, "PBE0-D3(BJ)": -442.6, "r²SCAN-D4": -447.5, "LC-ωPBE-D3(BJ)": -448.8, "CCSD(T)": -459.9, "ωB97M-V in C-PCM": -446.1}, {"member": "Si(SiH₃)₂(OH)–H", "ωB97M-V": -431.0, "PBE0-D3(BJ)": -423.0, "r²SCAN-D4": -425.9, "LC-ωPBE-D3(BJ)": -431.2, "CCSD(T)": -441.7, "ωB97M-V in C-PCM": -428.7}, {"member": "Si(SiH₃)₃–H", "ωB97M-V": -391.8, "PBE0-D3(BJ)": -385.7, "r²SCAN-D4": -387.7, "LC-ωPBE-D3(BJ)": -392.3, "CCSD(T)": -401.8, "ωB97M-V in C-PCM": -389.2}], "agreement": {"margin": 4.0, "all methods": {"on_each_member's_sign": {"agree": 4, "disagree": 0}, "on_each_pair's_order": {"agree": 5, "disagree": 0, "too_close_to_tell": 1}}, "PBE0-D3(BJ) against ωB97M-V": {"on_each_member's_sign": {"agree": 4, "disagree": 0}, "on_each_pair's_order": {"agree": 5, "disagree": 0, "too_close_to_tell": 1}, "mean_difference": 6.47, "mean_absolute_difference_as_percent_of_the_mean_size": 1.5, "mean_absolute_difference_in_changes_between_members_as_percent_of_their_mean_size": 3.6}, "r²SCAN-D4 against ωB97M-V": {"on_each_member's_sign": {"agree": 4, "disagree": 0}, "on_each_pair's_order": {"agree": 5, "disagree": 0, "too_close_to_tell": 1}, "mean_difference": 2.88, "mean_absolute_difference_as_percent_of_the_mean_size": 0.7, "mean_absolute_difference_in_changes_between_members_as_percent_of_their_mean_size": 8.0}, "LC-ωPBE-D3(BJ) against ωB97M-V": {"on_each_member's_sign": {"agree": 4, "disagree": 0}, "on_each_pair's_order": {"agree": 5, "disagree": 0, "too_close_to_tell": 1}, "mean_difference": -0.425, "mean_absolute_difference_as_percent_of_the_mean_size": 0.1, "mean_absolute_difference_in_changes_between_members_as_percent_of_their_mean_size": 1.1}, "CCSD(T) against ωB97M-V": {"on_each_member's_sign": {"agree": 4, "disagree": 0}, "on_each_pair's_order": {"agree": 5, "disagree": 0, "too_close_to_tell": 1}, "mean_difference": -11.0, "mean_absolute_difference_as_percent_of_the_mean_size": 2.6, "mean_absolute_difference_in_changes_between_members_as_percent_of_their_mean_size": 3.7}, "ωB97M-V in C-PCM against ωB97M-V": {"on_each_member's_sign": {"agree": 4, "disagree": 0}, "on_each_pair's_order": {"agree": 5, "disagree": 0, "too_close_to_tell": 1}, "mean_difference": 2.5, "mean_absolute_difference_as_percent_of_the_mean_size": 0.6, "mean_absolute_difference_in_changes_between_members_as_percent_of_their_mean_size": 0.5}}}]}